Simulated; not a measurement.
{"material": "amorphous Hf₇₃Al₂₇ oxide", "nominal_atomic_percent": {"Al": 9.42, "Hf": 25.48, "O": 65.1}, "how_its_cells_were_made": "The learned potential PET-MAD-S 1.6 cooled 6 melts of about 102 atoms (starting temperature 4000 to 4500 K) at 88 to 98 K/ps, with its pressure corrected to DFT's, to 45% of their starting temperature, and then to 300 K in a few ps. VASP, in r²SCAN+rVV10 without spin, then relaxed each glass's atoms and volume at 0 K. Springs kept the hot anions from pairing. So fast a quench leaves more disorder than a real glass has, and the composition may really crystallise or unmix.", "cell": "Number 3 of 6. One cell's values scatter about the glass's.", "atoms_in_the_cell": {"Al": 10, "Hf": 26, "O": 67}, "structure": {"method": "A learned potential's quench, last relaxed in r²SCAN+rVV10 by our DFT code.", "cubic_cell_side_angstrom": 10.653, "positions_angstrom": {"Al": [[7.82, 0.77, 7.37], [4.56, 8.68, 0.57], [2.32, 4.22, 2.07], [10.12, 5.46, 5.51], [2.57, 4.97, 7.91], [2.8, 8.86, 3.15], [0.05, 7.09, 2.39], [1.14, 0.52, 4.7], [3.39, 3.27, 10.14], [9.77, 3.21, 2.51]], "Hf": [[8.04, 5.44, 3.48], [3.52, 9.51, 6.34], [3.18, 0.29, 9.62], [3.3, 2.49, 6.64], [0.57, 9.0, 0.07], [8.77, 4.33, 8.27], [0.36, 1.81, 10.58], [5.86, 4.34, 5.81], [0.41, 5.17, 0.01], [6.44, 0.28, 1.24], [2.57, 6.27, 5.08], [8.08, 7.61, 1.02], [10.36, 8.5, 4.94], [7.72, 9.51, 9.24], [6.21, 2.58, 9.05], [3.86, 1.61, 3.65], [3.04, 7.63, 8.86], [9.52, 0.14, 2.26], [0.39, 10.46, 7.53], [5.39, 7.09, 3.77], [6.63, 10.35, 4.67], [10.44, 7.16, 8.07], [5.86, 6.01, 9.22], [7.47, 7.79, 6.4], [6.51, 4.14, 1.09], [9.19, 2.58, 5.43]], "O": [[10.44, 3.47, 9.57], [9.82, 4.29, 4.14], [7.25, 7.39, 2.76], [0.57, 3.81, 1.66], [5.19, 3.03, 7.31], [7.22, 9.72, 7.13], [2.17, 5.43, 3.32], [5.87, 8.5, 5.22], [8.32, 10.43, 0.42], [6.99, 7.61, 8.48], [0.59, 0.0, 1.17], [4.58, 2.96, 4.97], [1.14, 8.58, 8.65], [4.38, 1.84, 9.47], [9.83, 1.84, 3.64], [4.61, 10.46, 0.45], [0.95, 7.05, 0.75], [10.05, 4.04, 6.64], [4.54, 5.76, 5.03], [2.53, 4.52, 6.23], [7.65, 10.38, 2.89], [3.51, 2.98, 2.29], [3.0, 7.57, 6.86], [5.47, 0.56, 3.07], [7.5, 3.75, 4.89], [3.53, 8.1, 4.56], [9.53, 1.93, 1.23], [4.06, 5.82, 8.26], [2.24, 1.88, 4.97], [1.43, 6.01, 8.78], [8.38, 8.85, 4.94], [2.63, 0.67, 7.47], [8.03, 2.55, 7.56], [4.27, 8.22, 2.25], [9.92, 8.78, 6.93], [10.54, 10.18, 3.92], [1.27, 7.96, 3.4], [5.04, 4.18, 10.18], [3.99, 9.4, 8.34], [2.45, 4.64, 0.31], [7.77, 1.05, 5.58], [9.75, 6.72, 4.05], [4.72, 0.25, 5.52], [9.59, 5.86, 9.36], [2.31, 1.94, 0.11], [6.94, 6.06, 0.32], [2.64, 3.36, 8.48], [8.15, 3.86, 2.2], [9.8, 8.59, 1.79], [9.23, 0.2, 8.34], [6.33, 2.15, 0.7], [1.49, 9.7, 5.81], [2.68, 9.01, 10.63], [9.0, 6.32, 6.77], [0.98, 0.24, 9.43], [6.96, 6.22, 5.09], [6.76, 0.68, 8.92], [4.55, 7.29, 10.17], [9.42, 8.37, 9.73], [9.45, 6.02, 1.59], [2.55, 10.58, 3.45], [7.61, 3.84, 9.88], [6.48, 8.84, 0.33], [10.62, 1.17, 6.11], [6.79, 5.0, 7.65], [0.72, 6.63, 6.03], [6.0, 5.21, 2.78]]}}, "density": {"method": "The volume that VASP's r²SCAN+rVV10 gave after the learned potential's quench.", "known_error": "It was 4% from the measured density (root mean square) in 45 oxide glasses and dense films.", "g_per_cm3": 8.22}, "thermal_conductivity": {"method": "Calculated by the harmonic theory of Allen and Feldman, in r²SCAN+rVV10 without spin, by our plane-wave PAW DFT code. That relaxed the cell's atoms again at its volume, to 0.003 eV/Å, and found its force constants by perturbation theory, at 500 eV and Γ. They were interpolated to 4×4×4 wavevectors, with the long-ranged forces of the Born charges. A mode's diffusivity sums its couplings to the others by the heat flux, and we gave that sum's delta function a Gaussian's standard deviation of 1.2 meV, which is four spacings of the lower half of the modes. The modes have Bose–Einstein statistics, and the structure is frozen at every temperature. Anharmonicity, the long free paths of sound waves, any electrons' heat and a film's interfaces are left out.", "known_error": "It usually reads low, and it failed its check on films. For about 55 bulk oxide glasses at room temperature, it gave a median 0.8 of the measured value, and 0.65 to 1.1 for eight in ten. About a quarter of those were measured as diffusivities, which we multiplied by our own heat capacities. For 19 oxide and nitride films the median was 0.8 too, but that range was 0.5 to 1.6, and it predicted the changes between one laboratory's films no better than assuming none. In–Zn and In–Ga–Zn oxides read 0.45 to 0.75, and no oxide of Hf or Zr could be checked. Other temperatures are nearly unchecked, and the cold values can be much lower still, as Si₃N₄'s was at 100 K.", "cautions": ["Some of these results are doubtful; see the notes after them."], "at_300_k_w_per_m_k": 0.863, "along_x_y_and_z_at_300_k_w_per_m_k": [0.787, 0.903, 0.9], "by_temperature_w_per_m_k": {"100 K": 0.383, "150 K": 0.552, "200 K": 0.687, "250 K": 0.789, "300 K": 0.863, "400 K": 0.959, "500 K": 1.01, "600 K": 1.05}, "notes_on_the_results": {"cautions": ["In this cell, some interpolated modes away from Γ are imaginary, and are left out."]}}, "dielectric_response": {"method": "Perturbation theory in r²SCAN+rVV10 by our DFT code, on a shifted 2×2×2 mesh, with the ions' part from the harmonic modes at Γ. One soft mode can dominate that part in a cell.", "known_error": "These weren't themselves checked against measurements. In 356 oxide cells both constants were a median 2% above those of a method in VASP, whose static constant erred by about 25% against measured oxides. That one was 1.6 to 1.8 times too high for five of nine films with much La or Zr, and only 0.4 to 0.6 of the four highest measured constants, those of Nb₂O₅, SrTa₂O₆, LaLuO₃ and a bismuth borate.", "electronic_dielectric_constant": 4.07, "static_dielectric_constant": 19.6, "mean_born_charges_e": {"Al": 2.98, "Hf": 4.9, "O": -2.35}}, "run_times": ["r²SCAN+rVV10 relaxation, perturbation theory with a field and Allen–Feldman sums in our DFT code (103 atoms): 776 s on 16 vCPUs (AMD EPYC)."]}